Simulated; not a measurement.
{"formula": "OsAl2", "space_group": "I4/mmm", "property": "relaxed structure and ground state", "method": {"name": "r²SCAN+rVV10", "program": "dft", "spin_orbit_shift_from": {"band gap": "r²SCAN+rVV10+SOC", "formation energy": "r²SCAN+rVV10+SOC"}, "in_general": "The crystal is relaxed with density functional theory in a plane-wave PAW code, using r²SCAN+rVV10, with spin. That is r²SCAN, a meta-GGA functional, with the nonlocal rVV10 term for dispersion forces. DFT starts from a learned potential's guess (PET-MAD or PET-OMat) where that lies near the starting structure, and from the starting structure too where the guess goes far. A few collinear magnetic orders are tried wherever a moment survives, and the relaxation keeps the starting symmetry unless such an order lowers it. All this is at 0 K, for perfectly ordered crystals, without zero-point energy, spin–orbit coupling or a Hubbard U."}, "values": {"volume_Å3_per_atom": 13.73, "density_g_per_cm3": 9.84, "formation_energy_eV_per_atom": -0.61, "cohesive_energy_eV_per_atom": 5.97, "band_gap_eV": 0.46, "least_direct_gap_eV": 1.48, "formation_energy_with_spin_orbit_eV_per_atom": -0.589, "band_gap_with_spin_orbit_eV": 0.53, "magnetic_order": "none"}, "structure": {"cell": {"a": 3.151, "c": 8.297}, "sites": [["Os", "2a", 0, 0, 0], ["Al", "4e", 0, 0, 0.3386]], "relaxed_in": "r²SCAN+rVV10", "starting_structure": "a calculated one from the Materials Project", "before_relaxation": {"space_group": "I4/mmm", "cell": {"a": 3.155, "c": 8.303}, "sites": [["Os", "2a", 0, 0, 0], ["Al", "4e", 0, 0, 0.3387]]}}, "notes_on_the_results": {"notes": ["Relaxed OsAl₂: space group I4/mmm, 3 atoms in the primitive cell, 13.73 Å³ per atom, 9.84 g/cm³", "Neighbours: Os has 10 Al (8 at 2.60 and 2 at 2.81 Å) and 4 Os at 3.15 Å. Al has 5 Os (4 at 2.60 and 1 at 2.81 Å) and 5 Al (4 at 2.67 and 1 at 2.68 Å).", "Formation energy: −0.610 eV per atom, from hcp Os (space group P6_3/mmc) and fcc Al (space group Fm-3m).", "Cohesive energy: 5.97 eV per atom, from free atoms. The elements' own are Os 8.60, Al 3.74. The calculated values leave out spin–orbit coupling, which lowers the cohesive energy of this crystal by 0.13 eV per atom, to 5.84. That estimate combines the change in its formation energy with those in the elements' own cohesive energies.", "Magnetism: no moments survive from a start with parallel spins.", "Band gap (r²SCAN+rVV10): 0.46 eV, indirect, from a point near k = (0.22, 0.22, 0) to a point near k = (0.31, 0.31, 1). The least direct gap is 1.48 eV, at a point near k = (0.5, 0.37, 0.5). Here k is in the reciprocal axes of the conventional cell.", "Band gap in r²SCAN+rVV10, with spin–orbit coupling: 0.53 eV, against 0.46 eV without it. With it the least direct gap is 1.47 eV.", "In r²SCAN+rVV10 the coupling raises the formation energy by 0.021 eV per atom, to −0.589."]}, "run_times": {"this_calculation": ["r²SCAN+rVV10 single point, 4 runs (3 atoms): from 2 s (864 k-points) to 6 s (1,152 k-points) on 4 vCPUs, summing to 17 s.", "r²SCAN+rVV10 relaxation (3 atoms, 512 k-points, 6 steps): 6 s on 4 vCPUs (Intel Xeon 6975P-C).", "r²SCAN+rVV10 single point with band energies, 3 runs (3 atoms, 512 k-points): from 7 s (bands at 47 k-points) to 8 s (bands at 286 k-points) on 4 vCPUs (Intel Xeon), summing to 22 s.", "r²SCAN+rVV10+SOC single point with band energies (3 atoms, 256 k-points, bands at 13 k-points): 5 s on 4 vCPUs (Intel Xeon).", "Together these used 3.3 vCPU-minutes."]}}